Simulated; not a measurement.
{"formula": "Ba3Cu4Si2", "space_group": "C2/m", "property": "orbital make-up of the electronic states", "method": {"name": "r²SCAN, with Löwdin's projections of the states", "program": "our DFT code", "known_error": "In our tests on 61 crystals, our DFT code and VASP agreed within 0.05 eV on a centre and 1 point on a share nine times in ten, but another choice of orbitals often changes a share by 10 to 60% of itself, and typically moves a centre by 0.1 eV, or by 0.3 for an early metal's d and 0.7 for a metal's p."}, "notes": ["Our DFT code projects the states on free atoms' orbitals, made orthogonal by Löwdin's method, and our own script averages over energy, so counts and shares are approximate.", "A shell's centre is the mean energy of the middle 80% of its filled states, over all its element's atoms, and its marks are the means around their 10% and 90% points. Its count includes its share of the bonds, so a formally empty shell has one too.", "Energies are from the Fermi level, and states are counted down to −12 eV, or −17 for Ba 5p and Si 3p. A shell may have gaps between its marks, so its centre is a mean and needn't be a level. Weight in a distant band can pull a mark far out, and the centre too.", "Densities of states are of both spins, and are converged to about 5%, except beside narrow peaks and in dips. Those at the Fermi level are averaged over about 0.1 eV, so beside a steep edge they take in its tail.", "The rest of the states lies in shells that aren't named, such as most elements' outer s, or in no orbital, as between the atoms. Most metals' empty p shells aren't projected on, so their neighbours' counts and shares take in part of that weight.", "The empty d shell of Ba is projected on for the shares, and not for the counts.", "The d shell of Ba is wide enough to take in part of the neighbours' states, so its weight at the Fermi level can be too high.", "These states are calculated without spin–orbit coupling, which would split Ba 5p."], "structure": {"cell": {"a": 11.543, "b": 4.227, "c": 9.061, "beta": 99.73}, "sites": [["Ba", "2a", 0, 0, 0], ["Ba", "4i", 0.3888, 0, 0.612], ["Cu", "4i", 0.1277, 0, 0.6981], ["Cu", "4i", 0.2644, 0, 0.9374], ["Si", "4i", 0.3065, 0, 0.2083]], "relaxed_in": "r²SCAN", "starting_structure": "a calculated one from the Alexandria database"}, "values": {"filled_shells": {"Ba 5p": {"electrons_per_atom": 6.0, "centre_eV": -14.17, "lower_mark_eV": -14.6, "upper_mark_eV": -13.8}, "Cu 3d": {"electrons_per_atom": 9.8, "centre_eV": -3.31, "lower_mark_eV": -4.3, "upper_mark_eV": -2.4}, "Si 3p": {"electrons_per_atom": 3.9, "centre_eV": -2.7, "lower_mark_eV": -5.4, "upper_mark_eV": -0.6}}, "states_at_the_fermi_level_per_eV_per_atom": 0.42, "mean_states_per_eV_per_atom_in_ranges_from_the_fermi_level": {"−1.5 to 0 eV": 0.5, "−0.3 to 0 eV": 0.44, "0 to 0.3 eV": 0.47, "0 to 1.5 eV": 0.62}, "shares_at_the_fermi_level_percent": {"Ba 5d": 50, "Si 3p": 21, "Cu 3d": 9, "the rest": 21}, "states_at_the_fermi_level_per_eV_per_atom_of_its_element": {"Ba 5d": 0.63, "Cu 3d": 0.088, "Si 3p": 0.39}}, "ground_state": {"method": "r²SCAN", "program": "our DFT code", "energy_above_hull_meV_per_atom": 47, "magnetic_order": "none"}, "notes_on_the_results": {"notes": ["Within 1.5 eV of the Fermi level the density of states, per eV and atom and averaged over about 0.1 eV, is highest (0.81) at +1.30 eV. Within 1.5 eV of the Fermi level it is lowest (0.35) at −0.35 eV."]}, "run_times": {"this_property": ["Our DFT code, r²SCAN single point with density of states, 2 runs (9 atoms, 324 k-points, 2,312-point k-mesh for the density of states): 54 to 57 s each on 16 vCPUs (AMD EPYC).", "Of these, the runs added for the analysis of the shells (methods run: r²SCAN) used 15 vCPU-minutes.", "Of these, the runs added for the analysis of the Fermi level (methods run: r²SCAN) used 14 vCPU-minutes.", "A calculation may also rest on runs that weren't added for it."]}}